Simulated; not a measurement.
{"formula": "AgIO3", "space_group": "Pbca", "property": "relaxed structure and ground state", "method": {"name": "RPBE", "program": "dft", "in_general": "The crystal is relaxed with density functional theory in a plane-wave PAW code, using RPBE, a GGA functional, with spin. DFT starts from a learned potential's guess (PET-MAD or PET-OMat) where that lies near the starting structure, and from the starting structure too where the guess goes far. A few collinear magnetic orders are tried wherever a moment survives, and the relaxation keeps the starting symmetry unless such an order lowers it. All this is at 0 K, for perfectly ordered crystals, without zero-point energy, spin–orbit coupling, a Hubbard U or long-range dispersion forces."}, "caution": "Some of these results are doubtful; see the notes after them.", "values": {"volume_Å3_per_atom": 20.52, "density_g_per_cm3": 4.58, "formation_energy_eV_per_atom": -0.152, "band_gap_eV": 2.61, "least_direct_gap_eV": 2.61, "magnetic_order": "none"}, "structure": {"cell": {"a": 6.477, "b": 8.148, "c": 15.557}, "sites": [["Ag", "8c", 0.2325, 0.1369, 0.2073], ["I", "8c", 0.1733, 0.6094, 0.9054], ["O", "8c", 0.0092, 0.7064, 0.4052], ["O", "8c", 0.012, 0.5615, 0.098], ["O", "8c", 0.2301, 0.1096, 0.7932]], "relaxed_in": "RPBE", "starting_structure": "a calculated one from the Materials Project", "before_relaxation": {"space_group": "Pca2_1", "cell": {"a": 15.531, "b": 7.364, "c": 5.798}, "sites": [["Ag", "4a", 0.2039, 0.096, 0], ["Ag", "4a", 0.2084, 0.6339, 0.0308], ["I", "4a", 0.0837, 0.8596, 0.5249], ["I", "4a", 0.0894, 0.3648, 0.4359], ["O", "4a", 0.0824, 0.1827, 0.216], ["O", "4a", 0.0825, 0.5629, 0.2411], ["O", "4a", 0.0895, 0.0592, 0.7165], ["O", "4a", 0.0985, 0.6749, 0.7354], ["O", "4a", 0.1958, 0.867, 0.4099], ["O", "4a", 0.2065, 0.3626, 0.4809]]}}, "notes_on_the_results": {"notes": ["Relaxed AgIO₃: space group Pbca, 40 atoms in the primitive cell, 20.52 Å³ per atom, 4.58 g/cm³", "The crystal began in space group Pca2_1 with 40 atoms in the primitive cell, and ended within 0.03 Å of this higher symmetry.", "Neighbours: Ag has 4 O at 2.42 to 2.46 Å [AgO₄, with angles of 90 to 131°]. I has 3 O (2 at 1.84 and 1 at 1.85 Å) [IO₃ trigonal pyramid]. O1 has 1 I at 1.84 Å and 1 Ag at 2.42 Å (I–O–Ag 125°). O2 has 1 I at 1.84 Å and 1 Ag at 2.45 Å (I–O–Ag 131°). O3 has 1 I at 1.85 Å and 2 Ag at 2.43 and 2.46 Å. The shortest Ag–Ag distance is 3.50 Å.", "The strongest bonds, judged by their lengths, form layers, and the shortest contact between those is I–O at 3.20 Å.", "DFT ends in this structure both from the starting structure and from a learned potential's guess.", "Formation energy: −0.152 eV per atom, from fcc Ag (space group Fm-3m), solid I₂ (space group Cmce) and O₂ molecules.", "Magnetism: no moments survive from a start with parallel spins.", "Band gap (RPBE): 2.61 eV, direct, at Γ."], "on_the_method": {"caveats": ["Its layers, chains or molecules are all but unbound in this functional, so its volume probably depends on where the relaxation stopped."]}}, "run_times": {"this_calculation": ["The learned potential PET-MAD, first guess at the structure, which DFT may not use (40 atoms): 17 s on 4 vCPUs (AMD EPYC).", "RPBE single point, 2 runs (40 atoms, 18 k-points, spin-polarised): 72 to 81 s each on 4 vCPUs (AMD EPYC).", "RPBE relaxation, 4 runs (40 atoms): from 19 s (12 k-points, 2 steps) to 74 s (18 k-points, 12 steps) on 16 vCPUs, summing to 2.7 min.", "RPBE relaxation (40 atoms, 8 k-points, 5 steps): 35 s on 4 vCPUs (AMD EPYC).", "RPBE single point with band energies (40 atoms, 12 k-points, bands at 22 k-points): 19 s on 16 vCPUs (AMD EPYC).", "RPBE single point with band energies (40 atoms, 12 k-points, bands at 4 k-points): 29 s on 4 vCPUs (AMD EPYC).", "Together these used 64 vCPU-minutes."]}}